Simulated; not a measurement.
{"formula": "C9H8Cl3NO2", "space_group": "P-1", "property": "effective masses", "method": {"name": "r²SCAN+rVV10 without spin–orbit coupling or phonons, as the bare bands' conductivity masses, averaged over each edge's carriers at 300 K", "program": "The DFT code and BoltzTraP2 26.3.1"}, "notes": ["A carrier's mass is the harmonic mean over directions.", "The distance to the next band is the least at one k-point, among the states within 0.1 eV of the edge.", "Coordinates of k are in the reciprocal axes of the conventional cell.", "The remaining notes are on the crystal's structure and ground state.", "In a crystal of molecules, the gap in r²SCAN+rVV10 was typically 35 to 45% narrower than by G₀W₀ in our tests."], "values": {"electron_mass_mₑ": 4.0, "electron_masses_by_direction_mₑ": {"at 19° from [1−11]": 2.2, "at 16° from [11−1]": 3.9, "at 25° from [111]": 24}, "electron_density_of_states_mass_mₑ": 6.2, "effective_density_of_conduction_states_at_300_K_per_cm3": 3.9e+20, "conduction_bottom_at": "near k = (−0.54, 0.3, 0.25)", "distance_to_the_next_conduction_band_eV": 0.01, "hole_mass_mₑ": 10, "hole_masses_by_direction_mₑ": {"at 13° from [011]": 4.7, "at 3° from the normal to the bc plane": 17, "at 14° from b": 37}, "hole_density_of_states_mass_mₑ": 9.3, "effective_density_of_valence_states_at_300_K_per_cm3": 7.1e+20, "valence_top_at": "zone-boundary point k = (0.5, 0, 0)", "distance_to_the_next_valence_band_eV": 0.21}, "structure": {"cell": {"a": 7.25, "b": 7.055, "c": 10.775, "alpha": 98.33, "beta": 104.84, "gamma": 101.5}, "sites": [["C", "2i", -0.0033, 0.2467, 0.2935], ["C", "2i", 0.0599, 0.7729, 0.978], ["C", "2i", 0.1269, 0.3001, 0.1113], ["C", "2i", 0.1549, 0.3108, 0.2448], ["C", "2i", 0.1908, 0.8249, 0.799], ["C", "2i", 0.1833, 0.3224, 0.6586], ["C", "2i", 0.2192, 0.834, 0.9315], ["C", "2i", 0.2083, 0.3179, 0.5217], ["C", "2i", 0.3367, 0.1763, 0.504], ["H", "2i", 0.091, 0.8244, 0.5501], ["H", "2i", 0.0905, 0.4214, 0.6751], ["H", "2i", 0.1127, 0.1752, 0.6672], ["H", "2i", 0.2873, 0.4649, 0.5169], ["H", "2i", 0.3024, 0.3713, 0.3106], ["H", "2i", 0.3253, 0.3746, 0.7338], ["H", "2i", 0.3652, 0.8877, 1.0001], ["H", "2i", 0.3966, 0.8459, 0.4474], ["O", "2i", 0.2675, 0.0006, 0.4511], ["O", "2i", 0.4749, 0.7422, 0.4438], ["N", "2i", 0.0186, 0.2598, 0.425], ["Cl", "2i", 0.0995, 0.7909, 0.1442], ["Cl", "2i", 0.3282, 0.3791, 0.0576], ["Cl", "2i", 0.3945, 0.9019, 0.7454]], "relaxed_in": "r²SCAN+rVV10", "starting_structure": "a measured one from the Crystallography Open Database"}, "ground_state": {"method": "r²SCAN+rVV10", "program": "dft", "energy_above_hull_meV_per_atom": 244, "magnetic_order": "none"}, "notes_on_the_results": {"notes": ["The remaining notes are on the crystal's structure and ground state.", "Its volume ends 7% smaller than in the measured structure from which it began. The calculation leaves out thermal and zero-point expansion."], "on_the_method": {"known_error": "We have no test on crystals of molecules or on bands as narrow as its electrons' and holes', whose masses depend strongly on the functional, and whose real carriers often hop as small polarons."}}, "run_times": {"this_property": ["r²SCAN+rVV10 single point with band energies, 6 runs (46 atoms, 24 k-points): from 11 s (bands at 2 k-points) to 49 s (bands at 320 k-points) on 16 vCPUs (Intel Xeon), summing to 3.5 min.", "BoltzTraP2, band interpolation and Boltzmann transport (46 atoms, 5 bands, 581 irreducible k-points): 6 s on 4 vCPUs (AMD EPYC).", "Together these used 56 vCPU-minutes."]}}